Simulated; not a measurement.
{"formula": "Y3O2(SeO3)2Cl", "space_group": "Pnma", "property": "lattice thermal conductivity", "of": {"temperature_K": 600}, "method": {"name": "the phonons' Boltzmann equation with three-phonon, four-phonon and isotope scattering, and wave-like tunnelling between branches, on forces from r²SCAN", "program": "The DFT code, phono3py 4.13 and FourPhonon 1.3, with our own scripts for the force constants", "known_error": "In our test of r²SCAN near 300 K on 7 crystals with such strongly damped phonons, it was typically a factor of 1.4 from the measured value, and mostly too low."}, "notes": ["The crystal is taken as perfectly ordered, and any mixing of its elements on one kind of site, as in a solid solution, would usually lower the conductivity, and greatly if their masses differ widely.", "The conductivity is a mean over directions, for the perfect lattice as it is at 0 K, whether or not that survives to this temperature.", "The force constants were fitted to the forces in 36 randomly displaced supercells, with Born charges found by perturbation theory with r²SCAN.", "The strongest bonds set the cubic forces' share, which says little of a loosely held atom.", "The carriers' medians are weighted by the heat that each mode carries, and that of the free path needn't be the product of the other two. These medians follow whichever modes still carry the heat, so more scattering can raise them.", "Branches are counted from the lowest at each wavevector.", "The phonons' mesh has 81 wavevectors, and a listed mode's share of the heat is that of all its equivalent wavevectors together. The modes nearest Γ also stand for the longer waves that the mesh misses, so their shares, and those of the lowest frequencies, depend on the mesh.", "Tunnelling between branches is in the conductivity, and is left out of the shares of the heat and of the medians.", "An element's sites are numbered in the order in which the structure lists them.", "Wavevectors q are in the reciprocal axes of the conventional cell.", "The remaining notes are on the crystal's structure and ground state.", "The gap in r²SCAN is typically 20 to 30% too narrow, by our tests."], "caution": "Some of these results are doubtful; see the notes after them.", "values": {"conductivity_W_per_m_K": 1.1, "conductivity_by_axis_W_per_m_K": {"a": 1.2, "b": 1.1, "c": 1.1}, "isotopically_pure_conductivity_W_per_m_K": 1.1, "conductivity_in_100_nm_grains_W_per_m_K": 1.1, "conductivity_by_axis_within_one_100_nm_grain_W_per_m_K": {"a": 1.2, "b": 0.99, "c": 1.1}, "frequency_below_which_heat_is_carried_in_100_nm_grains_cm-1": {"50%": 56, "90%": 385}, "percent_of_heat_by_the_lowest_three_branches_in_100_nm_grains": 42, "lattice_thermal_diffusivity_mm2_per_s": 0.47, "isochoric_heat_capacity_MJ_per_m3_K": 2.43, "heat_carriers": {"median_free_path_nm": 6.6, "median_speed_km_per_s": 2.2, "median_lifetime_ps": 2.9, "percent_of_heat_capacity_that_carries_half_the_heat": 0.79}, "frequency_below_which_heat_is_carried_cm-1": {"50%": 53, "90%": 348}, "percent_of_heat_by_frequency_cm-1": {"0 to 100": 76, "100 to 200": 10, "200 to 300": 3, "300 to 400": 2, "400 to 500": 2, "500 to 600": 4, "over 600": 2}, "percent_of_heat_by_branch": {"1": 18, "2": 18, "3": 9, "4": 8, "5": 8, "6": 3, "7 to 168": 37}, "modes_that_carry_the_most_heat": [{"branch": 2, "at": "q = (0, 1/3, 0)", "equivalent_wavevectors": 2, "frequency_cm-1": 25, "speed_km_per_s": 3.0, "lifetime_ps": 12, "percent_of_heat": 3.8}, {"branch": 1, "at": "q = (0, 1/3, 0)", "equivalent_wavevectors": 2, "frequency_cm-1": 24, "speed_km_per_s": 3.0, "lifetime_ps": 10, "percent_of_heat": 3.4}, {"branch": 1, "at": "q = (1/9, 0, 1/3)", "equivalent_wavevectors": 4, "frequency_cm-1": 33, "speed_km_per_s": 3.0, "lifetime_ps": 4.9, "percent_of_heat": 3.3}, {"branch": 2, "at": "q = (1/9, 0, 0)", "equivalent_wavevectors": 2, "frequency_cm-1": 21, "speed_km_per_s": 3.0, "lifetime_ps": 11, "percent_of_heat": 2.8}, {"branch": 1, "at": "q = (1/9, 1/3, 1/3)", "equivalent_wavevectors": 8, "frequency_cm-1": 29, "speed_km_per_s": 2.5, "lifetime_ps": 3.5, "percent_of_heat": 2.7}, {"branch": 4, "at": "q = (0, 0, 1/3)", "equivalent_wavevectors": 2, "frequency_cm-1": 53, "speed_km_per_s": 3.8, "lifetime_ps": 3.8, "percent_of_heat": 2.7}, {"branch": 2, "at": "q = (0, 0, 1/3)", "equivalent_wavevectors": 2, "frequency_cm-1": 33, "speed_km_per_s": 3.1, "lifetime_ps": 5.5, "percent_of_heat": 2.6}, {"branch": 2, "at": "q = (1/9, 1/3, 0)", "equivalent_wavevectors": 4, "frequency_cm-1": 27, "speed_km_per_s": 2.7, "lifetime_ps": 6.4, "percent_of_heat": 2.6}], "heat_capacity_weighted_anharmonic_linewidth_percent_of_frequency": 5.2, "cubic_forces_at_classical_thermal_displacements_percent_of_harmonic": 21, "four_phonon_percent_of_heat_carrying_phonons_scattering": 13, "tunnelling_percent_of_conductivity": 49}, "structure": {"cell": {"a": 5.497, "b": 14.66, "c": 11.015}, "sites": [["Y", "4c", 0.0572, 0.25, 0.1466], ["Y", "8d", 0.0693, 0.068, 0.3572], ["Se", "8d", 0.0876, 0.6074, 0.1238], ["Cl", "4c", 0.0744, 0.25, 0.4773], ["O", "8d", 0.0763, 0.1358, 0.9983], ["O", "8d", 0.081, 0.0213, 0.8112], ["O", "8d", 0.1803, 0.0454, 0.5578], ["O", "8d", 0.1908, 0.6531, 0.744]], "relaxed_in": "r²SCAN", "starting_structure": "a calculated one from the Materials Project"}, "ground_state": {"method": "r²SCAN", "program": "dft", "energy_above_hull_meV_per_atom": 0, "magnetic_order": "none"}, "notes_on_the_results": {"notes": ["The conductivity would be 9% higher without four-phonon scattering, and unchanged in the relaxation-time approximation.", "Our own correction for the longest sound waves, which phono3py's mesh samples poorly, gives 8% of the conductivity.", "The grains' walls are taken to scatter every phonon. The conductivity in grains includes 0.55 W/(m K) of tunnelling, which was calculated again with the walls' scattering added to the modes' widths. The values by axis within one grain include tunnelling.", "Tunnelling isn't calculated again for the mean values without four-phonon scattering and with one isotope of each element, but is held at 0.55 W/(m K).", "By the fitted force constants, the lowest optical mode at Γ is 44 cm⁻¹, moving the atoms mostly along a, with 60% of its kinetic energy on Y (47% on Y2 and 13% on Y1), 22% on Se and 17% on O; and the lowest mode of the waves that double the cell, at q = (0, 0, 1/2), is 28 cm⁻¹, moving the atoms mostly along a, with 51% of its kinetic energy on Y (36% on Y2 and 14% on Y1), 26% on Se and 19% on O. Under 40 cm⁻¹ the fit can be off by tens of cm⁻¹, and can hide a weak instability. A mode can be low because its atoms are heavy, so these shares needn't show which atom is held most loosely.", "At 600 K its phonons are strongly damped. Heat then also shifts their frequencies, which is left out, and can change the value by a third or more.", "A separate calculation of its harmonic spectrum, by frozen waves, found no imaginary mode at its own wavevectors."]}, "run_times": {"this_property": ["Drawing of randomly displaced supercells: 4 s on 4 vCPUs (Intel Xeon).", "r²SCAN single point, 40 runs: from 10 s (168 atoms, 1 k-point) to 2.2 min (168 atoms, 2×2×2 k-mesh) on 16 vCPUs, summing to 24 min.", "r²SCAN DFPT permittivity and Born charges with their ground state (56 atoms, 12 k-points, further k-points of its own for the field's response): 30 s on 16 vCPUs (AMD EPYC).", "phono3py and FourPhonon, phonon Boltzmann transport with three-phonon scattering and randomly sampled four-phonon processes, after a fit of force constants to given forces (56 atoms, 81 three-phonon q-points): 15 min on 16 vCPUs (AMD EPYC).", "Together these used 11 vCPU-hours."]}}